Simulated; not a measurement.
{"formula": "CuMgGeO4", "space_group": "Imma", "property": "relaxed structure and formation energy", "method": {"name": "r²SCAN+U (U = 3 eV on Cu)", "program": "dft", "known_error": "On oxides, oxysalts and halides of mono- and divalent Cu in our tests, each left out of the fit of its elements' energies, it missed measured formation enthalpies by 0.02 eV per atom on average. Its competing phases and elements may have used one too. Put on one zero, their energies agreed within 0.13 meV per atom in nine of ten, but about one magnetic run in fifty ended in another state."}, "notes": ["A learned potential took the relaxation's first steps, and DFT finished it. No distortion of lower symmetry was looked for, except any that an order of spins or orbitals brings, so the crystal may be unstable against one.", "The hull is built from a list of measured and predicted phases of these elements, in the same method. Most of those were relaxed by a learned potential and then loosely by DFT, which in a few left the potential's cell as it was.", "The energies of the metals with a U, and of O₂, F₂ and Cl₂, each have a shift that is fitted to measured formation enthalpies.", "A label such as O1 counts that element's sites, in the structure's order.", "Our list of phases has no other structure of this formula, so none was compared.", "Its gap is called direct or indirect in the zone of the magnetic cell, which is twice as large as the crystal's primitive cell and folds its bands.", "In our tests on ten oxides and oxychlorides of divalent Cu, the gap in r²SCAN with a U missed measured ones by 0.4 eV on average, and was from 1.0 too narrow to 0.4 too wide.", "r²SCAN+U can choose the wrong magnetic order, or give one to a crystal that really has none."], "caution": "Some of these results are doubtful; see the notes after them.", "values": {"formation_energy_eV_per_atom": -1.926, "energy_above_hull_meV_per_atom": 49, "band_gap_eV": 2.2, "gap_is_direct": false, "least_direct_gap_eV": 2.35, "density_g_per_cm3": 5.12, "volume_Å3_per_atom": 10.4, "magnetic_order": "antiferromagnetic", "kind_of_order_is_decided_in_this_method": false, "net_moment_μB_per_formula_unit": 0.0, "dimensions_of_bonding": 3, "is_polar": false, "nearest_neighbours_Å": {"Ge–O": 1.9, "Cu–O": 1.98, "Mg–O": 1.98}, "neighbours": {"Cu": "6 O (4 at 1.98 and 2 at 2.32 Å) [CuO₆ octahedron, uneven bonds, angles 78 to 102°]", "Mg": "4 O (2 at 1.98 and 2 at 1.99 Å) [MgO₄ tetrahedron, angles 101 to 113°]", "Ge": "6 O (2 at 1.90 and 4 at 1.92 Å) [GeO₆ octahedron, angles 83 to 97°]", "O1": "1 Ge at 1.90 Å, 2 Cu at 1.98 Å and 1 Mg at 1.98 Å", "O2": "2 Ge at 1.92 Å, 1 Mg at 1.99 Å and 1 Cu at 2.32 Å"}, "shortest_distances_of_other_pairs_Å": {"Cu–Cu": 2.86, "Ge–Ge": 2.86, "Cu–Ge": 3.01, "Cu–Mg": 3.33, "Mg–Mg": 3.41, "Mg–Ge": 3.45}, "lowest_mixture_of_other_formulas": [{"formula": "MgGeO3", "space_group": "C2/c", "share_of_atoms": 0.714, "formation_energy_eV_per_atom": -2.44, "structure_is_from": "the Materials Project"}, {"formula": "CuO", "space_group": "C2/c", "share_of_atoms": 0.286, "formation_energy_eV_per_atom": -0.813, "structure_is_from": "the Materials Project"}], "energy_above_that_mixture_meV_per_atom": 49}, "structure": {"cell": {"a": 5.713, "b": 5.722, "c": 8.909}, "sites": [["Cu", "4c", 0.25, 0.25, 0.25], ["Mg", "4e", 0, 0.25, 0.6459], ["Ge", "4a", 0, 0, 0], ["O", "8h", 0, 0.0179, 0.2131], ["O", "8i", 0.2235, 0.25, 0.9902]], "relaxed_in": "r²SCAN+U (U = 3 eV on Cu)", "before_relaxation": {"source": "a calculated one from the Alexandria database", "space_group": "Imma", "cell": {"a": 5.768, "b": 5.784, "c": 9.086}, "sites": [["Cu", "4c", 0.25, 0.25, 0.25], ["Mg", "4e", 0, 0.25, 0.6471], ["Ge", "4a", 0, 0, 0], ["O", "8h", 0, 0.0189, 0.2127], ["O", "8i", 0.2245, 0.25, 0.9885]]}}, "notes_on_the_results": {"notes": ["The formation energy is relative to Cu's fitted energy, hcp Mg, diamond Ge and O₂'s fitted energy.", "The magnetic order is undecided, since the lowest states are too close to rank with confidence.", "The gap depends on the order: in r²SCAN+U and on the same k-points, another state, with a net moment of 1.0 μB per formula unit, has a gap that is 0.15 eV narrower.", "Occupations of the d shells' natural orbitals, out of 1 for each spin, with U = 3 eV on Cu: Cu, majority 1.00 × 3, 0.99 × 2 and minority 1.00 × 3, 0.99, 0.33.", "The electrons with a U may settle in several states, and this is the lowest that a search found in this cell."]}, "run_times": {"relaxation_and_ground_state": ["The learned potential PET-MAD, first guess at the structure, which DFT may not use (14 atoms): 16 s on 4 vCPUs (AMD EPYC).", "r²SCAN+U single point, 11 runs: from 7 s (14 atoms, 72 k-points, light settings) to 22 s (28 atoms, 24 k-points, spin-polarised, light settings) on 4 vCPUs (AMD EPYC), summing to 2.6 min.", "r²SCAN+U single point, 6 runs (spin-polarised): from 7 s (28 atoms, 32 k-points, light settings) to 23 s (28 atoms, 160 k-points) on 16 vCPUs (AMD EPYC), summing to 81 s.", "r²SCAN+U search for the lowest filling of the orbitals, 2 runs (spin-polarised, light settings): 8 s (14 atoms, 16 k-points) and 24 s (28 atoms, 15 k-points) on 4 vCPUs (AMD EPYC).", "r²SCAN+U relaxation (14 atoms, 72 k-points, spin-polarised, 5 steps): 12 s on 16 vCPUs (AMD EPYC).", "r²SCAN+U single point with band energies, 3 runs (28 atoms, 160 k-points, spin-polarised): from 23 s (bands at 40 k-points) to 46 s (bands at 81 k-points) on 16 vCPUs (AMD EPYC), summing to 1.7 min.", "Together these used 65 vCPU-minutes."]}}